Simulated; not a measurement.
{"formula": "CoCu", "space_group": "R-3m", "property": "band gap", "method": {"name": "HSE06, without phonons or spin–orbit coupling", "program": "dft", "known_error": "In our tests HSE06 closed several narrow gaps, of up to 0.3 eV, and an optical one of 0.75 eV. A zero can also be false where the real crystal has a lower symmetry."}, "notes": ["The remaining notes are on the crystal's structure and ground state.", "r²SCAN puts the magnetic metals Cr, Fe and Co too low in energy beside many of their compounds, so one that has been made can seem unstable, most of all where that element is among its competing phases.", "r²SCAN can give a metal moments that are too large, or that the real one lacks, and can choose the wrong order."], "caution": "The crystal's structure or ground state is in some doubt; see the notes after the results.", "structure": {"cell": {"a": 2.497, "c": 49.344}, "sites": [["Co", "6c", 0, 0, 0.0608], ["Co", "6c", 0, 0, 0.3127], ["Cu", "6c", 0, 0, 0.1878], ["Cu", "6c", 0, 0, 0.4367]], "relaxed_in": "r²SCAN", "starting_structure": "a calculated one from the Open Quantum Materials Database"}, "values": {"band_gap_eV": 0.0}, "ground_state": {"method": "r²SCAN", "program": "dft", "energy_above_hull_meV_per_atom": 40, "band_gap_eV": 0.0, "magnetic_order": "ferromagnetic", "kind_of_order_is_decided_in_this_method": false}, "notes_on_the_results": {"notes": ["Neither spin has a gap at the Fermi level in HSE06.", "The remaining notes are on the crystal's structure and ground state.", "The magnetic order is undecided, since the lowest states are too close to rank with confidence."]}, "run_times": {"this_property": ["HSE06 single point with band energies (8 atoms, 196 k-points, bands at 10 k-points, spin-polarised): 1.9 min on 16 vCPUs (Intel Xeon).", "HSE06 single point (8 atoms, 196 k-points, spin-polarised): 28 s on 16 vCPUs (Intel Xeon).", "Together these used 38 vCPU-minutes."]}}